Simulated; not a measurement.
{"formula": "BaCu2V2O8", "space_group": "I-42d", "property": "lattice thermal conductivity", "of": {"temperature_K": 300}, "method": {"name": "the phonons' Boltzmann equation with three-phonon, four-phonon and isotope scattering but none by spins, and wave-like tunnelling between branches, on forces from r²SCAN", "program": "The DFT code, phono3py 4.13 and FourPhonon 1.3, with our own scripts for the force constants", "known_error": "In our test of r²SCAN near 300 K on 44 crystals that are bonded in three dimensions, it lay typically 13% above single crystals' measured values and 50% above polycrystals', and one in ten was off by a factor of 2. None of those was a metal or a magnet, or held hydrogen."}, "notes": ["The conductivity is a mean over directions, for the perfect lattice as it is at 0 K, whether or not that survives to this temperature.", "The force constants were fitted to the forces in 36 randomly displaced supercells, with Born charges found by perturbation theory with PBEsol+U, on the crystal as relaxed in that, with a U of 7 eV on Cu and 2.4 eV on V.", "The strongest bonds set the cubic forces' share, which says little of a loosely held atom.", "The carriers' medians are weighted by the heat that each mode carries, and that of the free path needn't be the product of the other two. These medians follow whichever modes still carry the heat, so more scattering can raise them.", "The carriers' speed along a direction is only its part that way, and the figures that name no direction are of the mean.", "Branches are counted from the lowest at each wavevector.", "The phonons' mesh has 90 wavevectors, and a listed mode's share of the heat is that of all its equivalent wavevectors together. The modes nearest Γ also stand for the longer waves that the mesh misses, so their shares, and those of the lowest frequencies, depend on the mesh.", "Tunnelling between branches is in the conductivity, and is left out of the shares of the heat and of the medians.", "An element's sites are numbered in the order in which the structure lists them.", "The heat capacity and the diffusivity too are the vibrations' alone.", "Wavevectors q are in the reciprocal axes of the conventional cell.", "The remaining notes are on the crystal's structure and ground state.", "r²SCAN can choose the wrong magnetic order, or give one to a crystal that really has none."], "caution": "The crystal's structure or ground state is in some doubt; see the notes after the results.", "values": {"conductivity_W_per_m_K": 1.8, "conductivity_by_axis_W_per_m_K": {"a": 1.3, "b": 1.3, "c": 2.7}, "isotopically_pure_conductivity_W_per_m_K": 1.8, "conductivity_in_100_nm_grains_W_per_m_K": 1.5, "conductivity_by_axis_within_one_100_nm_grain_W_per_m_K": {"a": 1.1, "b": 1.1, "c": 2.2}, "frequency_below_which_heat_is_carried_in_100_nm_grains_cm-1": {"50%": 48, "90%": 233}, "percent_of_heat_by_the_lowest_three_branches_in_100_nm_grains": 64, "lattice_thermal_diffusivity_mm2_per_s": 0.73, "isochoric_heat_capacity_MJ_per_m3_K": 2.46, "heat_carriers": {"median_free_path_nm": 19, "median_speed_km_per_s": 2.2, "median_lifetime_ps": 9.7, "percent_of_heat_capacity_that_carries_half_the_heat": 0.43}, "heat_carriers_along_the_best_direction": {"median_speed_km_per_s": 1.9, "median_lifetime_ps": 8.0, "percent_of_heat_capacity_that_carries_half_the_heat": 0.39}, "heat_carriers_along_the_worst_direction": {"median_speed_km_per_s": 1.7, "median_lifetime_ps": 10, "percent_of_heat_capacity_that_carries_half_the_heat": 0.15}, "frequency_below_which_heat_is_carried_cm-1": {"50%": 38, "90%": 210}, "percent_of_heat_by_frequency_cm-1": {"0 to 50": 62, "50 to 100": 19, "100 to 150": 4, "150 to 200": 4, "200 to 250": 3, "250 to 300": 2, "300 to 350": 1, "over 350": 4}, "percent_of_heat_by_branch": {"1": 27, "2": 30, "3": 16, "4": 2, "5": 0, "6": 1, "7 to 156": 25}, "modes_that_carry_the_most_heat": [{"branch": 2, "at": "q = (1/3, 0, 1/5)", "equivalent_wavevectors": 8, "frequency_cm-1": 33, "speed_km_per_s": 2.7, "lifetime_ps": 17, "percent_of_heat": 8.5}, {"branch": 1, "at": "q = (1/3, 0, 1/5)", "equivalent_wavevectors": 8, "frequency_cm-1": 31, "speed_km_per_s": 2.5, "lifetime_ps": 16, "percent_of_heat": 6.5}, {"branch": 2, "at": "q = (1/3, 0, 0)", "equivalent_wavevectors": 4, "frequency_cm-1": 26, "speed_km_per_s": 2.7, "lifetime_ps": 20, "percent_of_heat": 6.5}, {"branch": 3, "at": "q = (1/3, 0, 0)", "equivalent_wavevectors": 4, "frequency_cm-1": 37, "speed_km_per_s": 3.8, "lifetime_ps": 10, "percent_of_heat": 6.3}, {"branch": 3, "at": "q = (0, 0, 1/5)", "equivalent_wavevectors": 2, "frequency_cm-1": 42, "speed_km_per_s": 4.3, "lifetime_ps": 13, "percent_of_heat": 4.8}, {"branch": 1, "at": "q = (1/3, 0, 0)", "equivalent_wavevectors": 4, "frequency_cm-1": 19, "speed_km_per_s": 2.2, "lifetime_ps": 23, "percent_of_heat": 4.8}, {"branch": 2, "at": "q = (0, 0, 1/5)", "equivalent_wavevectors": 2, "frequency_cm-1": 26, "speed_km_per_s": 2.9, "lifetime_ps": 27, "percent_of_heat": 4.5}, {"branch": 1, "at": "q = (0, 0, 1/5)", "equivalent_wavevectors": 2, "frequency_cm-1": 26, "speed_km_per_s": 2.9, "lifetime_ps": 27, "percent_of_heat": 4.5}], "heat_capacity_weighted_anharmonic_linewidth_percent_of_frequency": 2.5, "cubic_forces_at_classical_thermal_displacements_percent_of_harmonic": 15, "four_phonon_percent_of_heat_carrying_phonons_scattering": 9, "tunnelling_percent_of_conductivity": 30}, "structure": {"cell": {"a": 12.83, "c": 8.095}, "sites": [["Ba", "4a", 0, 0, 0], ["Ba", "4b", 0, 0, 0.5], ["Cu", "16e", 0.1575, 0.176, 0.2568], ["V", "8d", 0.4481, 0.25, 0.125], ["V", "8d", 0.9016, 0.25, 0.125], ["O", "16e", 0.021, 0.663, 0.0321], ["O", "16e", 0.0244, 0.6594, 0.5245], ["O", "16e", 0.1285, 0.1832, 0.4887], ["O", "16e", 0.1728, 0.6768, 0.269]], "relaxed_in": "r²SCAN", "starting_structure": "a measured one from the Crystallography Open Database"}, "ground_state": {"method": "r²SCAN", "program": "dft", "energy_above_hull_meV_per_atom": 1, "magnetic_order": "antiferromagnetic"}, "notes_on_the_results": {"notes": ["The forces are those of the antiferromagnetic state that was calculated, at 0 K. Its spins then have less symmetry than the crystal, so the fit averages the force constants over their domains, and misses the harmonic forces by 0.2%. Heat that the spins carry is left out, and so is their scattering of phonons. That scattering would lower the lattice's part, above all where the spins are disordered. In our test at 300 K, MnF₂, MnO and MnTe, and NiO and Fe₂O₃ with a U, came out at 0.7 to 1.4 times their measured conductivities, but Cr₂O₃ at 3.4 times.", "The conductivity would be 7% higher without four-phonon scattering, and unchanged in the relaxation-time approximation.", "Our own correction for the longest sound waves, which phono3py's mesh samples poorly, gives 15% of the conductivity.", "The grains' walls are taken to scatter every phonon. The conductivity in grains includes 0.54 W/(m K) of tunnelling, which was calculated again with the walls' scattering added to the modes' widths. The values by axis within one grain include tunnelling.", "Tunnelling isn't calculated again for the mean values without four-phonon scattering and with one isotope of each element, but is held at 0.54 W/(m K).", "By the fitted force constants, the lowest optical mode at Γ is 47 cm⁻¹, with 48% of its kinetic energy on Ba (31% on Ba2 and 17% on Ba1), 21% on O, 20% on V (11% on V2) and 11% on Cu; and the lowest mode of the waves that double the cell, at q = (1/2, 1/2, 0), is 37 cm⁻¹, with 57% of its kinetic energy on Ba (30% on Ba2 and 27% on Ba1), 16% on O, 15% on Cu and 12% on V. Under 40 cm⁻¹ the fit can be off by tens of cm⁻¹, and can hide a weak instability. A mode can be low because its atoms are heavy, so these shares needn't show which atom is held most loosely.", "A separate calculation of its harmonic spectrum, by frozen waves, found no imaginary mode at its own wavevectors.", "The remaining notes are on the crystal's structure and ground state.", "Without a U, the gap in r²SCAN of a compound with moments on an open d shell can be several times too narrow."]}, "run_times": {"this_property": ["Drawing of randomly displaced supercells: 5 s on 4 vCPUs (Intel Xeon).", "r²SCAN single point, 40 runs (spin-polarised): from 68 s (208 atoms, 2 k-points) to 8.0 min (260 atoms, 2×2×2 k-mesh) on 16 vCPUs, summing to 2.2 h.", "PBEsol+U single point, 3 runs (52 atoms, spin-polarised): from 31 s (3×3×3 k-mesh) to 72 s (60 k-points) on 16 vCPUs (AMD EPYC), summing to 2.3 min.", "PBEsol+U search for the lowest filling of the orbitals (52 atoms, 2×2×2 k-mesh, spin-polarised, light settings): 2.5 min on 4 vCPUs (AMD EPYC).", "PBEsol+U relaxation (52 atoms, 3×3×3 k-mesh, spin-polarised, 6 steps): 78 s on 16 vCPUs (AMD EPYC).", "PBEsol+U single point with band energies, 2 runs (52 atoms, 60 k-points, spin-polarised): 2.0 min (bands at 50 k-points) and 3.0 min (bands at 76 k-points) on 16 vCPUs (AMD EPYC).", "PBEsol+U DFPT permittivity and Born charges with their ground state (52 atoms, 32 k-points, further k-points of its own for the field's response, spin-polarised): 5.0 min on 16 vCPUs (AMD EPYC).", "phono3py and FourPhonon, phonon Boltzmann transport with three-phonon scattering and randomly sampled four-phonon processes, after a fit of force constants to given forces (52 atoms, 90 three-phonon q-points): 7.9 min on 16 vCPUs (Intel Xeon).", "Together these used 40 vCPU-hours."]}}